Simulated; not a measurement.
{"formula": "NbRh6Zn5", "space_group": "Cmmm", "property": "plasma frequency and Fermi velocity", "method": {"name": "r²SCAN", "program": "The DFT code and BoltzTraP2 26.3.1", "known_error": "In our tests on 28 metals, its plasma frequencies missed the measured ones by 13% in the median and were mostly too high, most of all in the magnets Fe and FeSn, at 1.7 and 2.6 times the measured."}, "notes": ["BoltzTraP2 interpolated the bands from 516 irreducible k-points. The sums over the Fermi surface are at 300 K, without spin–orbit coupling. The plasma frequency is Drude's, unscreened. All electrons are taken to have one mean free path λ, which isn't calculated. Correlations that make electrons heavier are left out."], "structure": {"cell": {"a": 4.274, "b": 12.727, "c": 6.047}, "sites": [["Nb", "2a", 0, 0, 0], ["Rh", "4l", 0, 0.5, 0.2536], ["Rh", "8n", 0, 0.1667, 0.2514], ["Zn", "2d", 0, 0, 0.5], ["Zn", "4i", 0, 0.3323, 0], ["Zn", "4j", 0, 0.3336, 0.5]], "relaxed_in": "r²SCAN", "starting_structure": "a calculated one from the Alexandria database"}, "values": {"plasma_frequency_eV": 3.99, "rms_fermi_velocity_1e5_m_per_s": 4.76, "resistivity_times_mean_free_path_1e-16_ohm_m2": 16.0, "lowest_plasma_frequency_eV": 3.43, "highest_plasma_frequency_eV": 4.79, "resistivity_times_mean_free_path_along_best_axis_1e-16_ohm_m2": 11.8, "resistivity_times_mean_free_path_along_worst_axis_1e-16_ohm_m2": 21.6}, "ground_state": {"method": "r²SCAN", "program": "dft", "energy_above_hull_meV_per_atom": 0, "magnetic_order": "none"}, "notes_on_the_results": {"notes": ["The plasma frequency is 4.79 eV along a, 3.62 along b and 3.43 along c, with a root mean square of 3.99. On their own k-mesh, these sums have 0.37 states per eV and atom at the Fermi level.", "The resistivity times λ is 11.8 × 10⁻¹⁶ Ω m² along a, 17.8 along b and 21.6 along c, with a harmonic mean of 16.0."]}, "run_times": {"this_property": ["r²SCAN single point with band energies, 5 runs (12 atoms, 270 k-points): from 11 s (bands at 88 k-points) to 23 s (bands at 320 k-points) on 16 vCPUs (AMD EPYC), summing to 85 s.", "BoltzTraP2, band interpolation and Boltzmann transport, 3 runs (12 atoms, 5 bands): from 5 s (88 irreducible k-points) to 8 s (516 irreducible k-points) on 4 vCPUs (AMD EPYC), summing to 20 s.", "Together these used 24 vCPU-minutes."]}}